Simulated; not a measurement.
{"formula": "Ti3VC3", "space_group": "Cmcm", "property": "surface energy and work function", "of": {"face": "(0 1 0)", "termination": "V, with Ti2C3 at 0.19 Å beneath it as cut"}, "method": {"name": "r²SCAN on a slab", "program": "dft", "known_error": "In our r²SCAN tests on four faces of Fe and Ni, work functions were 0.25 to 1.0 eV too low, and Fe's mean surface energy matched measurement; other magnets' are untested."}, "notes": ["The slab was started in the crystal's magnetic order, and no other was tried at the face.", "The surface stress is rough: in our test on one face of a metal, it went from 0.8 to 1.9 N/m with the mesh and the thickness.", "The moments are sizes, for each element's outermost atoms, however deep those lie. Each is within a sphere whose radius is about 0.4 of its atom's shortest bond, so a change in that bond at the face changes the value by that alone.", "The cut breaks 22.2 Ti–Ti (3.06 to 3.09 Å), 22.2 Ti–V (2.89 to 3.01 Å), 11.1 Ti–C (2.19 Å) and 5.5 V–C (1.96 Å) bonds per nm², for the two new faces together.", "The slab is bare and stoichiometric. A learned potential (PET-OMat) chose its cut and starting positions, from which r²SCAN relaxed it. A reconstruction may have been missed, and no other thickness was tried.", "The remaining notes are on the crystal's structure and ground state.", "r²SCAN can give a metal moments that are too large, or that the real one lacks, and can choose the wrong order."], "structure": {"cell": {"a": 8.284, "b": 8.668, "c": 4.35}, "sites": [["Ti", "4c", 0, 0.1135, 0.25], ["Ti", "8g", 0.2472, 0.3763, 0.25], ["V", "4c", 0, 0.6468, 0.25], ["C", "4c", 0, 0.8731, 0.25], ["C", "8g", 0.2391, 0.6243, 0.25]], "relaxed_in": "r²SCAN", "starting_structure": "a calculated one from the Alexandria database", "slab": {"atoms": 42, "thickness_A": 13.0, "surface_cell": {"a": 4.35, "b": 8.28, "gamma": 90.0}}}, "values": {"surface_energy_J_per_m2": 1.88, "work_function_eV": 4.16, "tensile_surface_stress_averaged_over_directions_N_per_m": 1.9, "outer_atoms_move_out_from_slab_middle_A": {"V": -0.65}, "moment_within_spheres_of_topmost_atoms_μB": {"V": 0.8}, "their_moment_within_spheres_in_the_crystal_μB": {"V": 0.48}}, "ground_state": {"method": "r²SCAN", "program": "dft", "energy_above_hull_meV_per_atom": 78, "magnetic_order": "antiferromagnetic"}, "notes_on_the_results": {"notes": ["Another cut of this face gives 1.95 J/m²."]}, "run_times": {"this_property": ["The learned potential PET-OMat, first guess at the structure, which DFT may not use (14 atoms): 8 s on 4 vCPUs (AMD EPYC).", "The learned potential PET-OMat, screening and relaxations of candidate slabs, 3 runs (at most 96 atoms): from 65 s (1 face) to 2.6 min (12 faces) on 16 vCPUs, summing to 5.0 min.", "r²SCAN relaxation in a fixed cell, 5 runs (spin-polarised, cell with vacuum): from 77 s (42 atoms, 49 k-points, 5 steps) to 4.0 min (56 atoms, 36 k-points, 5 steps) on 16 vCPUs, summing to 12 min.", "r²SCAN single point, 9 runs (spin-polarised): from 65 s (14 atoms, 1,365 k-points) to 3.4 min (42 atoms, 100 k-points, cell with vacuum) on 16 vCPUs, summing to 19 min.", "Together these used 9.5 vCPU-hours.", "These runs were for 5 cuts of its faces together."]}}